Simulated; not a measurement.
{"formula": "CaAl2", "space_group": "Fd-3m", "property": "relaxed structure and ground state", "method": {"name": "OFR2", "program": "VASP 6.6.1", "in_general": "The crystal is relaxed with density functional theory in VASP, a plane-wave PAW code, using OFR2, a meta-GGA functional that takes the density's Laplacian in place of the orbitals' kinetic energy, with spin. DFT starts from a learned potential's guess (PET-MAD or PET-OMat) where that lies near the starting structure, and from the starting structure too where the guess goes far. A few collinear magnetic orders are tried wherever a moment survives, and the relaxation keeps the starting symmetry unless such an order lowers it. All this is at 0 K, for perfectly ordered crystals, without zero-point energy, spin–orbit coupling, a Hubbard U or long-range dispersion forces. VASP gives the energies, forces and stresses, and our own optimiser moves the atoms and the cell, with the stress corrected for the finite cutoff. In our tests 14 of 17 magnets with up to four atoms gave a result, for 4 to 38 core-hours each, and most larger ones hadn't after three hours on 16 CPUs. Its stress missed its energy's slope by enough to move the volumes of elemental H, Mn and Fe by 4 to 5%, and its forces on Zr were noisy by up to 0.08 eV/Å. Two elements that it doesn't take here converged in it to energies that seem too low by over 0.1 eV per atom, and a compound could do the same.", "caveats": ["In our tests this functional took one or more elements, which it isn't run on, to energies that seem too low by over 0.1 eV per atom. A compound could do the same."]}, "values": {"volume_Å3_per_atom": 20.88, "density_g_per_cm3": 2.49, "formation_energy_eV_per_atom": -0.354, "band_gap_eV": 0.0, "magnetic_order": "none"}, "structure": {"origin_choice": 2, "cell": {"a": 7.942}, "sites": [["Ca", "8a", 0.125, 0.125, 0.125], ["Al", "16d", 0.5, 0.5, 0.5]], "relaxed_in": "OFR2", "starting_structure": "a measured one from the Crystallography Open Database", "before_relaxation": {"space_group": "Fd-3m", "origin_choice": 2, "cell": {"a": 8.02}, "sites": [["Ca", "8a", 0.125, 0.125, 0.125], ["Al", "16d", 0.5, 0.5, 0.5]]}}, "measured": ["Measured at an unlisted temperature: a = 8.020 Å (Zeitschrift für Kristallographie 100, 540, 1939; COD 1010450). Cells that old were often given in kX units, and so may be 0.2% too short. The relaxed volume is 2.9% smaller."], "notes_on_the_results": {"notes": ["Relaxed CaAl₂: space group Fd-3m, 6 atoms in the primitive cell, 20.88 Å³ per atom, 2.49 g/cm³", "Neighbours: Ca has 12 Al at 3.29 Å and 4 Ca at 3.44 Å. Al has 6 Al at 2.81 Å and 6 Ca at 3.29 Å [icosahedron].", "Formation energy: −0.354 eV per atom, from fcc Ca (space group Fm-3m) and fcc Al (space group Fm-3m).", "Magnetism: no moments survive from a start with parallel spins.", "Band gap (OFR2): none, so it is a metal. The density of states at the Fermi level, averaged over about 0.1 eV, is 0.44 per eV per atom."]}, "run_times": {"this_calculation": ["VASP, OFR2 single point, 2 runs (6 atoms): 71 s (7×7×7 k-mesh) and 91 s (4×4×4 k-mesh, spin-polarised, light settings) on 4 vCPUs (AMD EPYC).", "The learned potential PET-OMat, finite-difference Hessian to precondition DFT's relaxation (6 atoms): 8 s on 4 vCPUs (AMD EPYC).", "VASP, OFR2 relaxation (6 atoms, 6×6×6 k-mesh, 2 steps): 93 s on 4 vCPUs (AMD EPYC).", "VASP, OFR2 single point with band energies (6 atoms, 7×7×7 k-mesh, bands at 45 k-points): 2.0 min on 4 vCPUs (AMD EPYC).", "Together these used 25 vCPU-minutes."]}}